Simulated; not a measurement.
{"formula": "PbSe", "space_group": "Cmcm", "property": "refractive index and optical absorption", "method": {"name": "r²SCAN+rVV10 by independent particles, moved to HSE06's gap, without excitons, local fields, phonons or spin–orbit coupling", "program": "dft", "known_error": "In our tests on 54 crystals with direct gaps over 1.2 eV, it missed the refractive index measured below the gap by 3% on average, while Abbe numbers were about a quarter too high, and absorption near the edge was often only half the measured."}, "notes": ["Local fields would lower the index and the absorption most for light polarised perpendicular to its layers. In our tests on four layered semiconductors, that index less the one within the layers was 0.2 to 0.6 too high, so a large birefringence may be half the real one, and a small one many times too small or of the wrong sign. If p, d or f levels of Pb form a band edge, spin–orbit coupling mixes them, which can shrink the spread between polarisations.", "The onsets share the error of HSE06's gap. In our tests on 56 compounds of Tl, Pb or Bi, HSE06 without spin–orbit coupling missed the measured gap by 0.5 eV on average, and was usually too wide.", "Coordinates of k are in the reciprocal axes of the conventional cell.", "The remaining notes are on the crystal's structure and ground state.", "A real form can lie above another if it is made at high pressure or temperature. DFT can also misrank two forms, as r²SCAN puts rutile above anatase, and hcp Co above bcc.", "Without spin–orbit coupling, the gap in r²SCAN+rVV10 of a compound of Pb, Bi or Po can be far wider than the real one, as it is in PbTe and Bi₂Te₃.", "With spin–orbit coupling a gap in r²SCAN+rVV10 is usually too narrow, so it needn't be nearer the real one than the gap without."], "caution": "Some of these results are doubtful; see the notes after them.", "structure": {"cell": {"a": 4.276, "b": 11.997, "c": 4.432}, "sites": [["Pb", "4c", 0, 0.1284, 0.25], ["Se", "4c", 0, 0.3624, 0.25]], "relaxed_in": "r²SCAN+rVV10", "starting_structure": "a calculated one from the Materials Project"}, "values": {"refractive_index_at_long_wavelengths": 3.85, "electronic_permittivity": 14.8, "refractive_index_at_589_nm": 4.98, "refractive_index_at_589_nm_by_polarisation": {"along a": 5.12, "along b": 4.54, "along c": 5.27}, "birefringence_at_long_wavelengths": 0.654, "birefringence_at_589_nm": 0.734, "abbe_number": null, "onset_of_direct_absorption_at_1_per_μm_eV": 1.37, "onset_above_band_gap_eV": 0.04, "onset_of_direct_absorption_at_10_per_μm_eV": 1.84, "direct_absorption_at_589_nm_per_μm": 19, "efficiency_of_an_ideal_solar_cell_0.5_μm_thick_by_direct_absorption_percent": 31.6}, "measured": ["Measured on PbSe (NaCl type, Fm-3m): electronic permittivity 22.9 (300 K).", "Measured on PbSe (Fm-3m): electronic permittivity 22.9 (low temperature).", "Measured on PbSe (Fm-3m): refractive index 4.59 (298 K, wavelengths above 3 um).", "Measured on PbSe (Fm-3m): refractive index 4.6 (at 3000 nm).", "Measured on PbSe (Fm-3m): refractive index 4.624 (at 1060 nm).", "Measured on PbSe (Fm-3m): refractive index 4.7.", "Measured on PbSe (Fm-3m): refractive index 4.74 (at 10420 nm)."], "ground_state": {"method": "r²SCAN+rVV10", "program": "dft", "energy_above_hull_meV_per_atom": 35, "magnetic_order": "none"}, "notes_on_the_results": {"notes": ["Every transition is moved up by 0.16 eV, which makes the least direct gap 1.33 eV, as in HSE06. That is also its band gap.", "The transition across r²SCAN+rVV10's least direct gap, at a point near k = (0, 1, 0.39), is allowed: its Kane energy 2|p|²/m is 2.8 eV, as a mean over polarisations (0.00 along a, 0.00 along b and 8.5 along c).", "Some polarisation reaches 1 per μm at 1.34 eV, and at 1.84 eV all of them do, a spread of 0.50 eV. By axis, it is first reached at 1.37 eV along a, 1.84 eV along b and 1.34 eV along c.", "Up to 8 eV, the mean ε₂, smoothed, has a peak of 35 at 3.0 eV.", "Light of 589 nm lies above the direct gap, so the index there is the real part of a complex one, which we haven't tested and which can change fast with the wavelength. The mean index rises by 0.5577 from 656 to 486 nm, for an Abbe number of 7.1, which doesn't count, since the crystal absorbs at or near those wavelengths.", "Sunlight (AM1.5G) offers 35.2 mA/cm² above the band gap of 1.33 eV, of which a film 500 nm thick on a mirror, with no reflection at its front, absorbs 33.2. With only the radiative loss of a perfect absorber with that gap, a film's efficiency would be 31.6%.", "Spin–orbit coupling, which is left out, narrows the least direct gap by 0.44 eV, and may move the onsets by as much. A solar cell's efficiency could be far from this one.", "The remaining notes are on the crystal's structure and ground state.", "The crystal lies 35 meV per atom above another structure of this formula, a measured one (COD 9011360) in space group Fm-3m."]}, "run_times": {"this_property": ["HSE06 single point with band energies (4 atoms, 144 k-points, bands at 8 k-points): 2.2 min on 16 vCPUs (Intel Xeon).", "r²SCAN+rVV10 single point with independent-particle optics, 2 runs (4 atoms, 160 k-points): 8 s (1 k-point for the optics, 8 empty bands) and 2.9 min (21 empty bands) on 4 vCPUs (AMD EPYC).", "Together these used 48 vCPU-minutes."]}}